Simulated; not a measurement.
{"property": "core-level binding energies and their shifts (XPS)", "surface": "fluorinated monoclinic HfO₂(001), with 7.6 bridging F per nm²", "species": "Cl2 (chlorine), adsorbed whole. 1 of its Cl is bonded to 1 Hf of the surface.", "structure_from": "r²SCAN+rVV10 in our DFT code relaxed it, after a search with a learned potential. It's the lowest structure found in which the adsorbate stays whole, and its reactions, which may lead lower, weren't searched for. In that functional it lies at -0.63 eV from the clean slab and the free adsorbate.", "series": ["Core levels after adsorption of chlorinating gases on fluorinated monoclinic HfO₂(001), with 7.6 bridging F per nm², changing the gas", "Core levels after adsorption of Cl2 on monoclinic HfO₂(001), changing how the surface is ended"], "slab": "The slab was cut from the bulk crystal, with 4 trilayers, of which the lowest is held. Water was split on it, at places that were sought with the learned potential PET-MAD and ranked in r²SCAN+rVV10, and each OH was then replaced by F. Its back has the same ending, which is held too. Here its cell has 16 F, 56 O, 32 Hf and 2 Cl in all, on 1.06 nm², which makes 0.95 of the added species per nm². A form in which half of the F have changed places with O is lower by about 0.01 eV for each F. The clean face is metastable, as a rearranged form of a slab of 104 atoms lies about 0.2 eV lower in r²SCAN+rVV10.", "definition": "A binding energy is the energy that takes one electron out of that atom's core shell, with the other electrons relaxed and the nuclei held, as in the main line of an X-ray photoelectron spectrum (XPS). It counts from the clean face's vacuum level, with the substrate's own lines held where they are on the clean face, as spectra are aligned in practice. A measured spectrum counts from the sample's Fermi level, and so lies several eV lower, so it's the distances between the lines here, the substrate's included, that compare with one. A shift is this line less the other, so that a positive one is a higher binding energy. Its initial-state part is the change in the depth of the shell's Kohn–Sham level without a hole, and its final-state part is the rest, which is negative where the hole is better screened. Satellites, multiplets and vibrations are left out.", "method": "Plane-wave PAW DFT in VASP 6.6.1, in r²SCAN, HSE06 and PBEsol, all on that one structure, with a cutoff of 450 eV, real-space projectors, Gaussian smearing of 0.05 eV, the Γ point, and the Coulomb kernel cut off across the vacuum. The PAW files are F, O, Hf_sv_GW and Cl_GW. Each energy is the difference of two self-consistent total energies, with and without the hole (ΔSCF). The hole is spherical and has no spin, and the rest of the core is frozen. The runs have no spin. The electron leaves the slab. Our own classical correction turns the thin slab, with a hole in every cell, into a thick solid with one hole. It treats the hole as a charge in a layered dielectric (after Komsa and Pasquarello, Phys. Rev. Lett. 110, 095505, 2013), whose permittivity is the slab's own answer to a field in r²SCAN. With a hole the bands' fillings are held, with few or no empty bands, so VASP's warnings of too few bands and of their order are expected. The energy is minimised until a step gains under 3 meV, or for at most 16 steps (twice, if those still gain over 30), in PBEsol from the ground state's orbitals, and then in each other functional from the last one's. That aims at the state which grows out of the ground state, though where the hole pulls an empty level down, electrons can drift into it. Charges are Bader's, from critic2, and count the hole's own. They're only a rough guide to a shift, since a hole makes its atom's basin swell, and the border between two atoms of one element moves easily. So a species' gain of Bader electrons overstates what the hole draws from the slab, most of all where its atom is bonded to the surface. A bond here is a distance within about 0.4 Å of the sum of two covalent radii.", "scale": "The calculation gives only differences, so each functional is made to match one measured line of each element, which no shift depends on: Cl 2p3/2 at 207.39 eV in HCl gas (as given by Beach, 1985); Hf 4f7/2 at 14.2 eV from the Fermi level in hafnium (as given by the X-Ray Data Booklet), with HSE06 made to match r²SCAN on HfCl4 gas instead; O 1s at 539.9 eV in H2O gas (as given by Ozaki et al., 2016). ", "known_errors": "Our lab check was on OH, water and small molecules on oxides, half of them on TiO₂. r²SCAN missed 14 measured shifts between two lines of one element in one sample by 0.30 eV on average, or 11% of their mean size (HSE06 by 0.31 eV and PBEsol by 0.29 eV), and by 1.1 at most, and had the right sign in 14 of the 14 of 0.2 eV or more. It missed 4 distances between lines of unlike elements by 0.34 eV on average, or 0.16% (HSE06 by 0.26 eV and PBEsol by 0.53 eV), and by 0.5 at most. That met our own marks. It had no case like this one, with such a species on this sort of substrate, so these values' errors may be larger. A transition metal's own line in a compound is less sure: r²SCAN missed 6 measured shifts of Ti, Cr, Fe and Co between gases by 0.45 eV on average, or 18% (HSE06 by 0.30 eV). The scale of Hf is set in a metallic crystal, and carries over to other materials less well. On such scales r²SCAN's binding energies of gases were off from measurements by -0.1 to +0.1 eV for Sn, -1.2 to -0.3 eV for Ti, -1.1 to -0.3 eV for Cr, +0.3 to +0.4 eV for Fe and +0.2 to +0.9 eV for Co (at most 0.3%), and no other element was tested. A distance between such a line and another element's has that error too, and shifts between like compounds should be surer. On the molecules by which we chose the PAW files, r²SCAN's shifts differed on average from those of all-electron PySCF, whose whole core relaxes, by 0.09 eV for Cl (3%; 7 molecules; 0.03 eV in the final-state part alone), 0.04 eV for Hf (2%; 3 molecules; 0.25 eV in the final-state part alone) and 0.03 eV for O (2%; 8 molecules; 0.05 eV in the final-state part alone). In tests on a few insulators and semiconductors, a line moved by 0.03 eV on average and 0.16 at most with the holes twice as far apart, at the same coverage (21 holes, in PBEsol); by 0.03 eV on average and 0.10 at most with a thicker slab (9 holes, in PBEsol); by 0.01 eV on average and 0.08 at most with a finer k-mesh (15 holes, in PBEsol); by 0.03 eV on average and 0.13 at most with a cutoff of 600 eV and exact projectors (9 holes, in r²SCAN). Between our thin slabs of one compound, the distance of the substrate's own lines from each other varies by up to about 0.4 eV (0.7 in SrTiO₃). No shift of a surface species from a free molecule was checked against measurements, and such a one also has the error of the face's vacuum level. The lines are for this coverage, and include the field of the species in the other cells. In three PBEsol tests outside metals, a quarter of the coverage moved a line by 0.14 to 0.37 eV, or 14 to 27% of the species' change to the vacuum level. A line also depends on its structure: bonds 0.02 Å shorter moved one molecule's Hf 4f by 0.22 eV.", "substrate": {"about": "Its own lines are of a hole on one atom near the clean slab's middle, which is only 5 Å under its outermost atoms, moved by their initial-state shifts to the mean of that element's atoms there.", "binding_energy_eV": {"Hf 4f7/2": {"r²SCAN": 22.56, "HSE06": 22.59, "PBEsol": 22.15}, "O 1s": {"r²SCAN": 536.44, "HSE06": 536.48, "PBEsol": 536.52}}, "standard_deviation_of_those_atoms'_levels_in_r²SCAN_eV": {"Hf": 0.04, "O": 0.17}, "electronic_permittivity_in_the_slab's_middle_in_r²SCAN": 4.3, "change_of_the_vacuum_level_from_the_clean_face's_in_r²SCAN_eV": -0.18}, "lines": [{"line": "Cl 2p3/2", "atom": "Cl1", "which_is": "Cl in Cl2, bonded to Cl, and to Hf of the surface", "atoms_like_it_with_itself": 1, "bond_lengths_ang": {"Cl": [2.02], "surface Hf": [2.74]}, "height_over_the_clean_face's_outermost_heavy_atom_ang": 1.5, "rerun": "So r²SCAN and HSE06 were run again from r²SCAN's own ground state, which stops sooner, with less of that transfer, and those are the values here. Where a transfer is real, the first value may be the better one. PBEsol's correction for the images takes the new dipole too. At first r²SCAN gave 206.80 eV.", "doubt": "Its energy was slow to settle, probably as electrons drifted into a level that the hole pulls down. So every functional's value may include some or all of that transfer, and a measured line may be split, or lie higher. ", "binding_energy_eV": {"r²SCAN": 206.93, "HSE06": 207.13, "PBEsol": 206.77}, "shifts": [{"from": "free Cl2's Cl bonded to Cl", "eV": {"r²SCAN": -0.99, "HSE06": -0.76, "PBEsol": -1.14}, "initial-state_part_in_r²SCAN_eV": 1.03, "final-state_part_in_r²SCAN_eV": -2.02}], "in_r²SCAN": {"bader_charge_without_and_with_the_hole_e": [-0.01, 0.38], "species'_gain_of_bader_electrons_with_the_hole": 0.35, "correction_for_the_hole's_images_already_included_eV": 3.27}}, {"line": "Cl 2p3/2", "atom": "Cl2", "which_is": "Cl in Cl2, bonded to Cl", "atoms_like_it_with_itself": 1, "bond_lengths_ang": {"Cl": [2.02]}, "height_over_the_clean_face's_outermost_heavy_atom_ang": 2.5, "doubt": "Its energy was slow to settle, probably as electrons drifted into a level that the hole pulls down. So every functional's value may include some or all of that transfer, and a measured line may be split, or lie higher. ", "binding_energy_eV": {"r²SCAN": 205.81, "HSE06": 206.08, "PBEsol": 205.74}, "shifts": [{"from": "free Cl2's Cl bonded to Cl", "eV": {"r²SCAN": -2.11, "HSE06": -1.82, "PBEsol": -2.17}, "initial-state_part_in_r²SCAN_eV": 0.17, "final-state_part_in_r²SCAN_eV": -2.28}], "in_r²SCAN": {"bader_charge_without_and_with_the_hole_e": [-0.01, 0.39], "species'_gain_of_bader_electrons_with_the_hole": 0.42, "correction_for_the_hole's_images_already_included_eV": 3.27}}, {"line": "Hf 4f7/2", "atom": "Hf3", "which_is": "surface Hf bonded to 4 O and 2 F, and to Cl of the species", "atoms_like_it_with_itself": 1, "bond_lengths_ang": {"O": [1.95, 2.03, 2.11, 2.2], "F": [2.1, 2.13], "species Cl": [2.74]}, "height_over_the_clean_face's_outermost_heavy_atom_ang": -1.1, "binding_energy_eV": {"r²SCAN": 22.7, "HSE06": 22.74, "PBEsol": 22.28}, "shifts": [{"from": "the substrate's own line", "eV": {"r²SCAN": 0.14, "HSE06": 0.15, "PBEsol": 0.13}, "initial-state_part_in_r²SCAN_eV": -0.08, "final-state_part_in_r²SCAN_eV": 0.22}], "in_r²SCAN": {"bader_charge_without_and_with_the_hole_e": [2.64, 2.79], "correction_for_the_hole's_images_already_included_eV": 2.94}}], "agreement_of_the_functionals": {"shifts_whose_sign_they_agree_on": 3, "shifts_whose_sign_they_disagree_on": 0, "their_mean_span": "0.25 eV, or 23% of the shifts' mean size"}, "clean_face's_top_atoms'_binding_energies_in_r²SCAN_eV": ["Hf bonded to 4 O and 2 F, 1.1 Å deep: 22.73", "Hf bonded to 5 O and 2 F, 1.4 Å deep: 22.87"], "structure": {"about": "In Å, with z along the outward normal. The atoms with lines are numbered, and the rest of the species and the slab's nearest atoms follow.", "cell_ang": [[10.179, 0.0, 0.0], [0.0, 10.368, 0.0], [0.0, 0.0, 23.0]], "atoms": ["Cl1 0.00 0.00 0.00", "Cl2 1.61 -0.72 0.99", "Hf3 -0.56 -0.84 -2.55", "O -1.87 0.31 -1.67", "O 0.77 0.54 -3.21", "F -1.58 -2.31 -1.45", "O -1.11 -2.35 -3.91", "F 1.09 -2.11 -2.11", "O -1.58 0.18 -4.21", "Hf -2.64 1.68 -2.86", "O 3.29 0.32 -1.68", "Hf 0.00 1.28 -5.12", "Hf -2.62 -3.52 -2.84", "Hf -2.23 -1.35 -5.56", "F 3.54 -2.30 -1.47", "F -1.55 2.87 -1.47"]}, "run_times": ["the ground state of a slab in VASP, in PBEsol and then r²SCAN and then HSE06, with its answer to a field (106 atoms): 2,761 s on 16 vCPUs (Intel Xeon).", "a core hole of a slab in VASP, in PBEsol and then r²SCAN and then HSE06, 3 runs (106 atoms): 1,593 to 1,680 s each on 16 vCPUs (AMD EPYC, Intel Xeon).", "a core hole of a slab in VASP, in r²SCAN and then HSE06 (106 atoms): 2,157 s on 16 vCPUs (AMD EPYC)."]}